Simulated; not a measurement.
{"formula": "Zr6RuSe2", "space_group": "P-62m", "property": "electric field gradients and quadrupole couplings", "method": {"name": "r²SCAN", "program": "dft", "known_error": "In our tests on 74 crystals, 83 quadrupole couplings of various elements lay typically 10% from the measured ones, and within 25% four times in five, though small ones can be far off."}, "notes": ["The gradients are for atoms at rest. Vzz is the tensor's principal value of largest size. A coupling is the size of eQVzz/h, for the isotope's tabulated quadrupole moment Q (Stone, IAEA, INDC(NDS)-0833, 2021). A site's number counts its element's sites in the structure's order."], "caution": "Some of these results are doubtful; see the notes after them.", "values": {"sites": {"Zr1": {"Vzz_1e21_V_per_m2": -9.53, "asymmetry": 0.59, "isotope": "91Zr", "quadrupole_coupling_size_MHz": 40.6, "highest_NQR_line_MHz": 11.5}, "Zr2": {"Vzz_1e21_V_per_m2": -8.46, "asymmetry": 0.14, "isotope": "91Zr", "quadrupole_coupling_size_MHz": 36.0, "highest_NQR_line_MHz": 10.8}, "Ru": {"Vzz_1e21_V_per_m2": 16.3, "asymmetry": 0.0, "Vzz_axis": "along c", "isotope": "101Ru", "quadrupole_coupling_size_MHz": 182, "highest_NQR_line_MHz": 54.5}, "Se": {"Vzz_1e21_V_per_m2": -6.15, "asymmetry": 0.0}}}, "structure": {"cell": {"a": 7.613, "c": 3.57}, "sites": [["Zr", "3f", 0.4152, 0, 0], ["Zr", "3g", 0.7457, 0, 0.5], ["Ru", "1a", 0, 0, 0], ["Se", "2d", "1/3", "2/3", 0.5]], "relaxed_in": "r²SCAN", "starting_structure": "a calculated one from the Alexandria database"}, "ground_state": {"method": "r²SCAN", "program": "dft", "energy_above_hull_meV_per_atom": 64, "magnetic_order": "none"}, "notes_on_the_results": {"notes": ["By Löwdin's projections, Ru's d orbitals hold 7.36 electrons, and dxy + dx²−y² − (dxz + dyz)/2 − dz² is +0.07, with z along the axis of Vzz. These counts move charge from anions to cations, so they compare only between sites with like neighbours, and to about 0.03 electron. A positive imbalance makes Vzz more positive, but uneven p orbitals, which aren't counted, often outweigh it.", "At Zr1, Zr2 and Se, a coarser mesh of k-points may change the gradient by up to a quarter, or by 0.04 × 10²¹ V/m² where it is small."]}, "run_times": {"this_property": ["r²SCAN single point with electric field gradients (9 atoms, 2,783 k-points): 19 s on 16 vCPUs (AMD EPYC).", "r²SCAN single point with electric field gradients (9 atoms, 1,458 k-points): 41 s on 4 vCPUs (AMD EPYC).", "r²SCAN single point (9 atoms, 686 k-points): 32 s on 4 vCPUs (AMD EPYC).", "Together these used 9.9 vCPU-minutes."]}}